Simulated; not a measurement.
{"formula": "TiTaNb", "space_group": "Fmm2", "property": "relaxed structure and formation energy", "method": {"name": "r²SCAN", "program": "dft", "known_error": "On alloys and other crystals with few anions or none in our tests, it missed measured formation enthalpies by 0.05 eV per atom and volumes by 1.5% on average. Its competing phases and elements may have used any of our builds. Put on one zero, their energies agreed within 0.13 meV per atom in nine of ten, but about one magnetic run in fifty ended in another state."}, "notes": ["A learned potential took the relaxation's first steps, and DFT finished it. No distortion of lower symmetry was looked for, except any that an order of spins or orbitals brings, so the crystal may be unstable against one.", "The values with spin–orbit coupling rest on a further run, with no atom moved and the spins started along c. All the others leave it out.", "The hull is built from a list of measured and predicted phases of these elements, in the same method. Most of those were relaxed by a learned potential and then loosely by DFT, which in a few left the potential's cell as it was.", "In our tests the cohesive energies of 22 transition metals missed by 0.4 eV per atom on average, and a compound carries its elements' errors in proportion.", "The states at the Fermi level are averaged over about 0.1 eV.", "The formation energy is relative to ω-Ti (lower in r²SCAN than its usual form), bcc Ta and bcc Nb."], "caution": "Some of these results are doubtful; see the notes after them.", "structure": {"cell": {"a": 3.319, "b": 4.557, "c": 14.109}, "sites": [["Ti", "4a", 0, 0, 0], ["Ta", "4a", 0, 0, 0.3348], ["Nb", "4a", 0, 0, 0.6676]], "relaxed_in": "r²SCAN", "before_relaxation": {"source": "a calculated one, made by putting other elements into a structure from the Materials Project or the Crystallography Open Database and relaxing it with the learned potential PET-OMat", "space_group": "Fmm2", "cell": {"a": 3.332, "b": 4.593, "c": 14.032}, "sites": [["Ti", "4a", 0, 0, 0], ["Ta", "4a", 0, 0, 0.337], ["Nb", "4a", 0, 0, 0.6671]]}}, "values": {"formation_energy_eV_per_atom": 0.042, "energy_above_hull_meV_per_atom": 46, "cohesive_energy_eV_per_atom": 6.32, "band_gap_eV": 0.0, "states_at_fermi_level_per_eV_per_atom": 1.38, "unenhanced_sommerfeld_coefficient_mJ_per_K2_per_mol_of_atoms": 3.26, "density_g_per_cm3": 10.01, "volume_Å3_per_atom": 17.78, "magnetic_order": "antiferromagnetic", "kind_of_order_is_decided_in_this_method": true, "net_moment_μB_per_formula_unit": 0.0, "formation_energy_with_spin_orbit_eV_per_atom": 0.04, "band_gap_with_spin_orbit_eV": 0.0, "states_at_fermi_level_with_spin_orbit_per_eV_per_atom": 1.4, "dimensions_of_bonding": 3, "is_polar": true, "nearest_neighbours_Å": {"Nb–Nb": 2.82, "Ta–Ta": 2.82, "Ti–Ti": 2.82}, "neighbours": {"Ti": "6 Ti (4 at 2.82 and 2 at 3.32 Å), 4 Ta (2 at 2.86 and 2 at 3.26 Å) and 4 Nb (2 at 2.89 and 2 at 3.28 Å)", "Ta": "6 Ta (4 at 2.82 and 2 at 3.32 Å), 4 Ti (2 at 2.86 and 2 at 3.26 Å) and 4 Nb (2 at 2.88 and 2 at 3.28 Å)", "Nb": "6 Nb (4 at 2.82 and 2 at 3.32 Å), 4 Ta (2 at 2.88 and 2 at 3.28 Å) and 4 Ti (2 at 2.89 and 2 at 3.28 Å)"}, "lowest_mixture_of_other_formulas": [{"formula": "Ta2Nb3", "space_group": "C2/m", "share_of_atoms": 0.556, "formation_energy_eV_per_atom": -0.005, "structure_is_by_analogy": true}, {"formula": "Ti", "share_of_atoms": 0.333}, {"formula": "Ta", "space_group": "P-42_1m", "share_of_atoms": 0.111, "formation_energy_eV_per_atom": -0.01, "lies_below_the_elements_reference": true, "structure_is_from": "the Materials Project"}], "energy_above_that_mixture_meV_per_atom": 46}, "notes_on_the_results": {"notes": ["Another structure of this formula, one from Alexandria in space group P3m1, lies 9 meV per atom below the crystal. That structure has a formation energy of 0.033 eV per atom and 17.7 Å³ per atom, and is listed with 3 atoms in its primitive cell. On its own mesh of k-points, that structure's gap is zero in r²SCAN.", "DFT often gives a metal weak moments that the real one lacks, so this one's may not be real.", "In its magnetic order, a distortion strains the crystal by up to 1.7%, which is averaged out in the structure that is given."]}, "run_times": {"relaxation_and_ground_state": ["r²SCAN single point, 10 runs: from 5 s (3 atoms, 648 k-points, light settings) to 79 s (6 atoms, 384 k-points, spin-polarised, light settings) on 4 vCPUs, summing to 3.1 min.", "r²SCAN single point, 3 runs (spin-polarised): from 22 s (6 atoms, 384 k-points, light settings) to 59 s (12 atoms, 1,152 k-points) on 16 vCPUs, summing to 2.2 min.", "r²SCAN relaxation, 3 runs (3 atoms): from 12 s (768 k-points, 6 steps) to 44 s (4,608 k-points, 6 steps) on 4 vCPUs, summing to 92 s.", "r²SCAN relaxation, 4 runs (spin-polarised, 6 steps): from 5 s (12 atoms, 200 k-points) to 7 s (12 atoms, 1,152 k-points) on one H100 GPU, summing to 24 s.", "r²SCAN relaxation, 2 runs (6 atoms, spin-polarised): 34 s (392 k-points, 7 steps) and 80 s (2,304 k-points, 5 steps) on 16 vCPUs.", "r²SCAN single point, 4 runs (spin-polarised, light settings): from 32 s (6 atoms, 384 k-points) to 4.9 min (12 atoms, 192 k-points) on 4 vCPUs, summing to 7.4 min.", "r²SCAN single point with band energies (6 atoms, 2,304 k-points, bands at 964 k-points, spin-polarised): 7 s on one H100 GPU.", "r²SCAN single point with density of states (6 atoms, 198 k-points, 1,584-point k-mesh for the density of states, spin-polarised): 32 s on 16 vCPUs (Intel Xeon).", "r²SCAN+SOC single point with density of states (6 atoms, 198 k-points, 1,584-point k-mesh for the density of states): 1.7 min on 16 vCPUs (AMD EPYC).", "Together these used 2.5 vCPU-hours and 31 s of an H100."]}}